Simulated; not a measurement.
{"formula": "MgGeN2", "space_group": "Cm", "property": "point defect", "of": {"defect": "interstitial H"}, "method": {"name": "r²SCAN supercell at one k-point, searched from several starting structures in PBEsol, corrected for its size, and set against HSE06's band edges", "program": "VASP 6.6.1, with our DFT code for the band edges and the permittivity, and pydefect 0.10.1 for the correction", "known_error": "Hydrogen's levels were 0.07 eV from measured ones on average in eight semiconductors; formation energies were 0.5 eV off for Schottky and Frenkel pairs, nearly all in halides, and a like calculation of neutral oxygen vacancies was 0.8 eV off."}, "notes": ["Charges from +1 to −1 were calculated, in a supercell of 80 atoms whose images lie 10.5 Å apart. There, at one mean-value k-point, away from Γ, VASP relaxed eleven defect structures with PBEsol, and then, with r²SCAN, the best at each charge that the defect held. A relaxation stops, often at its first step in the second functional, once it is predicted to gain under 4 meV more in the first or 8 meV in the second, and that gain is counted. One that runs out of steps may have up to 50 meV left. The size correction (after Kumagai and Oba) uses a static permittivity of 7.8 to 10.1 by axis.", "Only its likeliest places were calculated, so a lower one may have been missed. Only the nearest neighbours are listed, so longer bonds may be left out. HSE06 often makes so wide a gap too narrow, by a few tenths of an eV or, in the widest, by over 2 eV, so levels may lie further from one edge or both than is given, and one just inside the true gap may be missed. The edges' error also passes into the formation energies of charged states, and of those with a shallow or localised carrier.", "The remaining notes are on the crystal's structure and ground state.", "The gap in r²SCAN is typically 20 to 30% too narrow, by our tests."], "values": {"host_band_gap_eV": 2.76, "stable_charges": [1, -1], "transition_levels": [{"charges": "+1/-1", "above_valence_band_eV": 2.4, "below_conduction_band_eV": 0.36}], "formation_energy_with_fermi_level_at_valence_band_top_eV": {"+1": -0.43, "-1": 4.36}, "formation_energy_with_fermi_level_in_mid_gap_eV": 0.95, "growth_for_these_energies": {"favours_the_defect": "most", "chemical_potentials_from_elements_at_0_K_eV": {"H": -0.71}, "in_equilibrium_with": ["H₂ gas at 1000 K and 1 bar"]}}, "structure": {"cell": {"a": 10.547, "b": 3.149, "c": 5.738, "beta": 98.56}, "sites": [["Mg", "2a", 0, 0, 0], ["Mg", "2a", 0.2491, 0, 0.7536], ["Ge", "2a", 0.4955, 0, 0.5144], ["Ge", "2a", 0.7463, 0, 0.2661], ["N", "2a", 0.2004, 0, 0.0944], ["N", "2a", 0.4428, 0, 0.7956], ["N", "2a", 0.6728, 0, 0.5405], ["N", "2a", 0.9296, 0, 0.3325]], "relaxed_in": "r²SCAN", "starting_structure": "a calculated one from the Alexandria database"}, "ground_state": {"method": "r²SCAN", "program": "our DFT code", "energy_above_hull_meV_per_atom": 99, "magnetic_order": "none"}, "notes_on_the_results": {"notes": ["Aligned by the mean electrostatic potential, HSE06's valence-band top lies 0.62 eV below r²SCAN's, and its conduction-band bottom 0.19 eV above r²SCAN's, whose gap is 1.94 eV with the supercell's settings. Unless it is said below, a deep level stays put while those edges move, so its depth changes by that edge's shift.", "The level (+1/−1) takes more than one electron at once (negative U), and there the charge 0 lies 0.32 eV higher by a hydrogen-like estimate.", "At a charge of +1, it has 1 N at 1.04 Å. At a charge of −1, it has 1 Ge at 1.74 Å and 3 Mg at 1.90 to 1.95 Å.", "H₂ is taken as no richer than at 1000 K and 1 bar, and all else is at 0 K. With the Fermi level less than 0.43 eV above the valence-band top its energy is below zero, so it would form until it had pushed the Fermi level back.", "The remaining notes are on the crystal's structure and ground state.", "The crystal lies 99 meV per atom above another structure of this formula, one from the Materials Project in space group Pna2_1."]}, "run_times": {"this_property": ["Our DFT code, r²SCAN single point (8 atoms, 96 k-points): 9 s on 4 vCPUs (Intel Xeon).", "Our DFT code, HSE06 single point with band energies (8 atoms, 96 k-points, bands at 2 k-points): 14 min on 16 vCPUs (Intel Xeon).", "Our DFT code, r²SCAN single point with band energies (8 atoms, 225 k-points, bands at 4 k-points): 12 s on 4 vCPUs (Intel Xeon).", "Our DFT code, r²SCAN DFPT Γ-point phonons, permittivity and Born charges with their ground state (8 atoms, 160 k-points, further k-points of its own for the field's response): 42 s on 16 vCPUs (Intel Xeon).", "pydefect, finite-size charge corrections, 14 runs: 2 to 3 s each on 4 vCPUs (AMD EPYC), summing to 29 s.", "Its runs, timed or not, include those on the perfect crystal, and any on an element, but not those behind its hull of competing phases."]}}